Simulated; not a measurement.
{"formula": "Ti2Cu2Ga3", "space_group": "Cmcm", "property": "orbital make-up of the electronic states", "method": {"name": "r²SCAN, with Löwdin's projections of the states", "program": "our DFT code", "known_error": "In our tests on 61 crystals, our DFT code and VASP agreed within 0.05 eV on a centre and 1 point on a share nine times in ten, but another choice of orbitals often changes a share by 10 to 60% of itself, and typically moves a centre by 0.1 eV, or by 0.3 for an early metal's d and 0.7 for a metal's p."}, "notes": ["Our DFT code projects the states on free atoms' orbitals, made orthogonal by Löwdin's method, and our own script averages over energy, so counts and shares are approximate.", "A shell's centre is the mean energy of the middle 80% of its filled states, over all its element's atoms, and its marks are the means around their 10% and 90% points. Its count includes its share of the bonds, so a formally empty shell has one too.", "Energies are from the Fermi level, and states are counted down to −12 eV, or −17 for Ti 3d, Ga 4s and Ga 4p. A shell may have gaps between its marks, so its centre is a mean and needn't be a level. Weight in a distant band can pull a mark far out, and the centre too.", "Densities of states are of both spins, and are converged to about 5%, except beside narrow peaks and in dips. Those at the Fermi level are averaged over about 0.1 eV, so beside a steep edge they take in its tail.", "The rest of the states lies in shells that aren't named, such as most elements' outer s, or in no orbital, as between the atoms. Most metals' empty p shells aren't projected on, so their neighbours' counts and shares take in part of that weight."], "caution": "The crystal's structure or ground state is in some doubt; see the notes after the results.", "structure": {"cell": {"a": 4.084, "b": 18.141, "c": 5.453}, "sites": [["Ti", "4c", 0, 0.0175, 0.25], ["Ti", "4c", 0, 0.8566, 0.25], ["Cu", "8f", 0, 0.2869, 0.0086], ["Ga", "4c", 0, 0.17, 0.25], ["Ga", "8f", 0, 0.4255, 0.012]], "relaxed_in": "r²SCAN", "starting_structure": "a calculated one from the Alexandria database"}, "values": {"filled_shells": {"Ti 3d": {"electrons_per_atom": 3.0, "centre_eV": -1.58, "lower_mark_eV": -4.8, "upper_mark_eV": -0.3}, "Cu 3d": {"electrons_per_atom": 9.7, "centre_eV": -3.37, "lower_mark_eV": -4.5, "upper_mark_eV": -2.3}, "Ga 4s": {"electrons_per_atom": 1.1, "centre_eV": -6.74, "lower_mark_eV": -9.7, "upper_mark_eV": -2.2}, "Ga 4p": {"electrons_per_atom": 2.4, "centre_eV": -3.44, "lower_mark_eV": -7.8, "upper_mark_eV": -0.8}}, "states_at_the_fermi_level_per_eV_per_atom": 0.42, "mean_states_per_eV_per_atom_in_ranges_from_the_fermi_level": {"−1.5 to 0 eV": 0.61, "−0.3 to 0 eV": 0.42, "0 to 0.3 eV": 0.42, "0 to 1.5 eV": 0.56}, "shares_at_the_fermi_level_percent": {"Ti 3d": 62, "Ga 4p": 20, "Cu 3d": 6, "Ga 4s": 2, "the rest": 9}, "states_at_the_fermi_level_per_eV_per_atom_of_its_element": {"Ti 3d": 0.9, "Cu 3d": 0.092, "Ga 4s": 0.023, "Ga 4p": 0.2}}, "ground_state": {"method": "r²SCAN", "program": "our DFT code", "energy_above_hull_meV_per_atom": 55, "magnetic_order": "antiferromagnetic", "kind_of_order_is_decided_in_this_method": false}, "notes_on_the_results": {"notes": ["Within 1.5 eV of the Fermi level the density of states, per eV and atom and averaged over about 0.1 eV, is highest (0.83) at the upper end of that range. Within 1.5 eV of the Fermi level it is lowest (0.39) at −0.10 eV.", "The remaining notes are on the crystal's structure and ground state.", "The magnetic order is undecided, since the lowest states are too close to rank with confidence. Only some starts reach its moments, and DFT often gives such a metal moments that the real one lacks, so this one's may not be real."]}, "run_times": {"this_property": ["Our DFT code, r²SCAN single point with density of states (28 atoms, 189 k-points, 768-point k-mesh for the density of states, spin-polarised): 17 min on 16 vCPUs (Intel Xeon)."]}}